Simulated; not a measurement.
{"formula": "Ag2NiGeS4", "space_group": "P1", "property": "dielectric response", "method": {"name": "r²SCAN finite displacements for the vibrations and the Born charges, by forces and Berry phases, and PBEsol+U (U = 6.2 eV on Ni) perturbation theory for the electronic permittivity, at 0 K, in its magnetic order", "program": "dft", "known_error": "In our tests on magnetic insulators, nearly all with a U, PBEsol's electronic permittivity on its own structures was typically 17% above the measured one (17 crystals, whose mean errors ran from 5 to 40%), and in CrN, where it stood in as it does here, both permittivities were about 35% above those of one measured film."}, "notes": ["The indices and the reflectance, at normal incidence, hold well below the gap and above the vibrations, and the polarisability is by Clausius and Mossotti's relation. A single permittivity is a mean over directions, and the single index and the reflectance follow from the mean electronic permittivity. The principal indices are listed lowest first, and the birefringence is their spread.", "Tensors have x along a and y in the plane of a and b, and a Born tensor is that of the atom at its site's listed position, with a row for each direction of the field. An element's sites are numbered in the structure's order.", "The listed frequencies are harmonic, at Γ and transverse, with each degenerate set given once. Stability away from Γ wasn't calculated.", "The static permittivity is for a cell that keeps its shape, so it leaves out any part from a piezoelectric strain.", "The remaining notes are on the crystal's structure and ground state.", "r²SCAN can choose the wrong magnetic order, or give one to a crystal that really has none."], "caution": "Some of these results are doubtful; see the notes after them.", "structure": {"cell": {"a": 5.57, "b": 5.733, "c": 6.434, "alpha": 65.39, "beta": 65.17, "gamma": 89}, "sites": [["Ag", "1a", 0, 0, 0], ["Ag", "1a", 0.2434, 0.7307, 0.5095], ["Ni", "1a", 0.4709, 0.5103, 0.0043], ["Ge", "1a", 0.7534, 0.2592, 0.4972], ["S", "1a", 0.129, 0.1624, 0.2597], ["S", "1a", 0.4332, 0.8983, 0.7351], ["S", "1a", 0.6402, 0.5928, 0.2361], ["S", "1a", 0.8236, 0.3782, 0.7605]], "relaxed_in": "r²SCAN", "starting_structure": "a calculated one from the Alexandria database"}, "values": {"static_permittivity": 12.5, "electronic_permittivity": 9.96, "ionic_permittivity": 2.5, "refractive_index": 3.16, "principal_refractive_indices": [3.055, 3.153, 3.257], "birefringence": 0.202, "reflectance_below_the_gap": 0.269, "electronic_polarisability_Å3_per_formula_unit": 29.8, "static_permittivity_tensor": [[12.3, 0.1, 0.2], [0.1, 12.9, -1.3], [0.2, -1.3, 12.2]], "electronic_permittivity_tensor": [[9.93, -0.02, 0.18], [-0.02, 10.2, -0.57], [0.18, -0.57, 9.75]], "born_charges_e": [{"site": "Ag1", "mean": 1.0, "tensor": [[1.02, 0.22, 0.02], [-0.1, 1.05, 0.06], [0.04, -0.08, 0.94]]}, {"site": "Ag2", "mean": 1.04, "tensor": [[1.16, -0.26, -0.15], [0.2, 1.22, -0.08], [0.07, -0.1, 0.74]]}, {"site": "Ni", "mean": 1.41, "tensor": [[1.14, 0.14, -0.01], [0.08, 1.42, -0.91], [0.09, -0.84, 1.67]]}, {"site": "Ge", "mean": 3.14, "tensor": [[3.03, -0.23, 0.08], [0.35, 2.99, -0.26], [-0.17, -0.16, 3.4]]}, {"site": "S1", "mean": -1.73, "tensor": [[-1.77, 0.23, 0.65], [-0.01, -1.55, 0.27], [0.69, 0.12, -1.87]]}, {"site": "S2", "mean": -1.73, "tensor": [[-1.36, -0.17, 0.15], [-0.3, -2.03, 0.99], [0.12, 0.85, -1.82]]}, {"site": "S3", "mean": -1.63, "tensor": [[-1.77, 0.32, -0.51], [0.2, -1.48, 0.28], [-0.46, 0.5, -1.63]]}, {"site": "S4", "mean": -1.5, "tensor": [[-1.46, -0.24, -0.22], [-0.42, -1.62, -0.35], [-0.37, -0.29, -1.43]]}], "infrared_active_frequencies_cm-1": [34, 39, 59, 65, 99, 101, 154, 161, 185, 214, 219, 226, 243, 268, 292, 306, 311, 342, 361, 369, 371], "permittivity_that_each_adds": [0.14, 0.15, 0.03, 0.03, 0.12, 0.1, 0.07, 0.03, 0.05, 0.26, 0.11, 0.17, 0.01, 0.05, 0.17, 0.15, 0.16, 0.01, 0.25, 0.27, 0.18], "other_optical_frequencies_cm-1": [], "highest_polar_longitudinal_frequency_cm-1": 386}, "ground_state": {"method": "r²SCAN", "program": "dft", "energy_above_hull_meV_per_atom": 16, "magnetic_order": "antiferromagnetic"}, "notes_on_the_results": {"notes": ["Perturbation theory here doesn't take r²SCAN with spin, so the electronic permittivity is PBEsol+U's, on the same structure. HSE06 gave no electronic permittivity. The response to a field didn't converge with the k-points of our usual mesh, and no finer one was run. So PBEsol stood in for HSE06, with a U of 6.2 eV on Ni. In our tests PBEsol+U's value was 8 to 34% above HSE06's in seven magnets, and 81% in one with a narrow gap, so it doesn't compare well with another crystal's in HSE06.", "Of the 2.50 that the ions add to the mean permittivity, 0.27 comes from the vibration at 369 cm⁻¹ (kinetic energy 75% S and 24% Ge), 0.26 from that at 214 cm⁻¹ (81% S and 11% Ge) and 0.25 from that at 361 cm⁻¹ (73% S and 26% Ge). The lowest vibration that adds 0.1 or more is at 34 cm⁻¹ (81% Ag and 14% S), and adds 0.14. The polar vibrations' mean frequency, weighted by what each adds and taken over inverse squares, is 94 cm⁻¹.", "The lowest optical vibration's kinetic energy is 81% Ag and 14% S, and the highest one's 73% S and 26% Ge.", "With so narrow a gap the electronic permittivity can be far off.", "Whether it has a gap depends on its magnetic state, since it is a metal in at least one other that was tried.", "For comparison, the crystal was relaxed again and calculated wholly in PBEsol, with a U of 6.2 eV on Ni. Its volume there is 1.7% smaller. Its gap on the k-mesh is then 0.45 eV. That gives a mean electronic permittivity of 10.66 and a static one of 13.4, with the lowest vibration at 36 cm⁻¹. That relaxation, and any run in PBEsol with phonons or Berry phases, count in this record's times, but not in its values.", "A separate calculation in HSE06, on the structure that is given, and free to go on to a finer k-mesh, gave a mean electronic permittivity of 6.68. HSE06 was usually the nearer to measurement in our tests on magnets, so this record's electronic permittivity and indices may be too high by more than its known error says. But with so narrow a gap HSE06's can be far off too.", "The remaining notes are on the crystal's structure and ground state.", "The crystal's relaxation began in space group I-4 with 8 atoms in the primitive cell, and didn't keep that symmetry.", "Without a U, the gap in r²SCAN of a compound with moments on an open d shell can be several times too narrow."]}, "run_times": {"this_property": ["r²SCAN finite-difference Γ-point phonons with their ground state (16 atoms, 140 k-points, spin-polarised): 35 min on 16 vCPUs (Intel Xeon).", "r²SCAN single point with Berry-phase polarisation, 49 runs (16 atoms, 168 k-points, spin-polarised): 33 s to 3.1 min each on 16 vCPUs, summing to 88 min.", "HSE06 single point (16 atoms, 32 k-points, spin-polarised): 2.8 min on 16 vCPUs (Intel Xeon).", "HSE06 DFPT permittivity and Born charges with their ground state (16 atoms, 32 k-points, spin-polarised): 2.0 h on 32 vCPUs (Intel Xeon).", "PBEsol+U single point, 6 runs (16 atoms, spin-polarised): from 14 s (18 k-points, light settings) to 31 s (32 k-points) on 4 vCPUs, summing to 2.0 min.", "PBEsol+U single point, 3 runs (16 atoms, spin-polarised): from 20 s (144 k-points) to 49 s (140 k-points) on 16 vCPUs, summing to 97 s.", "PBEsol+U search for the lowest filling of the orbitals, 3 runs (16 atoms, 12 k-points, spin-polarised, light settings): 31 to 37 s each on 4 vCPUs, summing to 1.7 min.", "PBEsol+U single point with band energies, 8 runs (16 atoms, 140 k-points, spin-polarised): from 19 s (bands at 15 k-points) to 90 s (bands at 235 k-points) on 16 vCPUs, summing to 6.2 min.", "PBEsol+U DFPT permittivity and Born charges with their ground state (16 atoms, 80 k-points, further k-points of its own for the field's response, spin-polarised): 15 min on 16 vCPUs (Intel Xeon).", "PBEsol+U relaxation (16 atoms, 72 k-points, spin-polarised, 7 steps): 59 s on 16 vCPUs (AMD EPYC).", "PBEsol+U DFPT Γ-point phonons, permittivity and Born charges with their ground state (16 atoms, 140 k-points, further k-points of its own for the field's response, spin-polarised): 66 min on 16 vCPUs (Intel Xeon).", "Together these used 122 vCPU-hours."]}}